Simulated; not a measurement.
{"fragment": "CH3", "formula": "CH3", "covered_by": "(Cp)*, 6 in the cell, or 4.0 a nm²", "abbreviations": {"Cp": "cyclopentadienyl, C5H5"}, "face": "CoSi₂(111)", "about": "Part of a network of reactions for the thermal atomic layer deposition of CoSi2 on itself. The slab was cut from the crystal at rev-vdW-DF2's lattice (a = 5.349 Å), and is 10.7 Å thick, with its lowest 50% of atoms held and Si outermost. In rev-vdW-DF2 it had the lowest surface energy of 18 endings of 9 low-index faces that aren't polar, each in its smallest cell, at chemical potentials midway between those of the film's equilibria with its two neighbouring solids. In rev-vdW-DF2's tests of this slab with Cl, CO and an adatom, a finer k-mesh than the energies' moved an energy of adsorption by up to 0.02 eV (1.6%), a wider cell (where the site was the same) by 0.01 eV (1.2%), and more held layers by 0.09 eV (7.5%), where the percentages are of those energies' mean size.", "method": "Plane-wave PAW DFT in our DFT code. rev-vdW-DF2 made the structures and vibrations, from starts that learned potentials proposed, and r²SCAN+rVV10, optB88-vdW and RPBE are single points on those structures. optB88-vdW is close kin to rev-vdW-DF2, so their agreement shows little. RPBE has no dispersion, so it binds large fragments too weakly, to the slab and to each other. A star marks what is adsorbed. Energies are electronic, with no zero-point energy unless they say so. PET-MAD ran with D3 dispersion. The slab is Co48Si96, with its lowest 72 atoms held, in a cell of 1.49 nm² by 30 Å, with a dipole correction. Its k-mesh is 2×2 shifted for structures and 3×3 shifted for energies, which are extrapolated from a Gaussian smearing of 0.2 eV. Each energy had a search for lower electronic states. rev-vdW-DF2's also tested for a magnet, and the other methods have spin only where it found one. In a bond or a structure the slab's atoms are marked (s) and the layer's (l), and z is from the slab's highest atom under the layer alone. Atoms count as bonded within 1.22 times the sum of their covalent radii plus 0.1 Å, and hollows of different stacking aren't told apart. Wavenumbers are with the slab held still, so by the reduced mass the stretch of a bond to one of its atoms is too low, by up to about half where that atom is much the lighter. The layer is held still too, so the stretch of a heavy atom's bond to one of its light atoms can be several times too low. The layer's copies are spectators, and whatever the equation names is added to them. Every structure has that same count, which stay whole on the slab but are arranged anew, and its energy is taken against the layer alone, as its own search arranged it, which needn't be the lowest way. What is added can squeeze the spectators into the rest of a small cell, which can cost more than on a wide face at this coverage. Only a metal atom that is added, bare or in a complex, may bond to spectators, and not if one of its ligands is their like. Any other bond to one counts as another species, and so as another step. Whether such a layer would form, or last at a process's temperature, isn't tested here.", "the_layer_alone_in_rev-vdW-DF2": {"copies_by_their_bonds": {"C to 1 Si": 3, "C to 1 Co; C to 1 Si (×2)": 1, "C to 1 Co; C to 1 Co and 1 Si; C to 1 Si": 1, "C to 1 Co and 1 Si (×4); C to 1 Si": 1}}, "known_errors": ["Against 9 binding energies of H, O and small molecules on Ru, Rh and Ir, derived from measurements, the mean absolute error was 0.33 eV (29% of the mean size) in rev-vdW-DF2, 0.49 (43%) in r²SCAN+rVV10, 0.33 (29%) in optB88-vdW and 0.29 (25%) in RPBE. In rev-vdW-DF2, all of them were too strong. RPBE's error is mostly that of NH₃ and two alkanes, which it binds too weakly or not at all. In rev-vdW-DF2, 7 differences between them of over 0.2 eV (0.61 on average) were 25% off, and 100% had the right sign. So rev-vdW-DF2 missed our pass mark (0.2 eV and 25%, with differences under 50% off and 85% right in sign). Trends between faces are barely tested. No measured case had a halogen, a precursor or a large ligand, or was on Mo or a compound.", "That check is of clean faces. Among spectators only two values were checked, water's binding among O on Ru and CO's barrier to burning among O on Rh (with 0.44 of a layer, against the measured 0.5), and the mean absolute error was 0.18 eV (20% of the mean size) in rev-vdW-DF2, 0.33 (37%) in r²SCAN+rVV10, 0.18 (21%) in optB88-vdW and 0.27 (30%) in RPBE. These are too few for a pass.", "A lower arrangement may exist. A fragment that is no step's reactant has seldom had such a start.", "Of 161 random states and tops on covered faces, a search twice as long from another seed found one lower by over 0.1 eV for 29 (18%), by 1.12 eV at most, and only a higher one for 25. It found one for 1 of the 2 that had none.", "In 14 random cases with no spin in the narrower cells, VASP's r²SCAN+rVV10 gave the saddles' heights over their two ends within 0.008 eV of this program's on average (1.0% of their mean size), and 0.04 eV at worst."], "search": "The learned potential PET-MAD relaxed 68 starts, and then 32 changes to the lowest. Some were set aside, as a spectator broke up (9 starts); it bonded to a spectator (5 starts); a spectator rose out of contact with the slab (4 starts). Another learned potential relaxed the lowest again. DFT relaxed 4 of the proposed structures.", "reaction": "CH3(g) → CH3*", "its_energy_eV": {"covered": {"rev-vdW-DF2": -1.59, "r²SCAN+rVV10": -1.57, "optB88-vdW": -1.55, "RPBE": -0.79, "range": "0.80 eV, 58% of their mean size (0.04 eV without RPBE)", "signs": "agree"}, "clean": {"rev-vdW-DF2": -2.35, "r²SCAN+rVV10": -2.34, "optB88-vdW": -2.32, "RPBE": -1.9}}, "rise_from_the_clean_face_eV": {"rev-vdW-DF2": 0.76, "r²SCAN+rVV10": 0.77, "optB88-vdW": 0.77, "RPBE": 1.1, "range": "0.34 eV, 40% of their mean size (0.01 eV without RPBE)", "signs": "agree"}, "in_rev-vdW-DF2": {"bonded": "C to 1 Co and 1 Si; H to 1 Co", "bonded_on_the_clean_face": "C to 1 Si", "bonds_to_the_slab_Å": {"C1–Si(s)": [1.91], "C1–Co(s)": [2.3], "H3–Co(s)": [1.8]}, "own_bonds_Å": {"C1–H2": 1.1, "C1–H3": 1.16, "C1–H4": 1.1}, "bader_charge_e": -0.65, "bader_charges_e": {"C1": -0.73, "H2": 0.03, "H3": -0.01, "H4": 0.05}, "work_function_eV": {"the_layer_alone": 4.06, "with_it": 4.03}, "wavenumbers_cm-1": "197 287 422 509 717 749 1263 1293 1427 2348 2951 3029", "to_the_nearest_spectators_Å": ["H3–H(l) 2.36", "H4–C(l) 2.43", "C1–H(l) 2.47"], "structure_Å": "C1 0.00 0.00 1.24; H2 0.82 0.37 1.87; H3 -0.56 0.98 0.97; H4 -0.75 -0.55 1.84; Co(s) -0.45 0.92 -0.82; Si(s) 0.62 -1.05 -0.23; H(l) -2.57 1.92 1.79; C(l) -1.89 -2.43 2.85; H(l) 1.97 -1.38 1.78"}, "notes": ["Some of the clean face's values are from a cell of another width."], "run_times": ["a search for a fragment's layers with the learned potential PET-MAD (244 atoms): 6,794 s on 16 vCPUs (AMD EPYC).", "anneals by molecular dynamics, and relaxations with a learned potential, and not DFT (204 atoms): 115 s on one shared H100.", "relaxations with a learned potential, and not DFT, 2 runs (204 to 208 atoms): 3 s each on one shared H100.", "rev-vdW-DF2 relaxation of a slab in our DFT code, 8 runs (204 to 208 atoms): 220 to 504 s each on 16 vCPUs (AMD EPYC, Intel Xeon).", "rev-vdW-DF2 single point on a slab in our DFT code, with a search for lower electronic states, 3 runs (204 to 208 atoms): 369 to 1,008 s each on 32 vCPUs (AMD EPYC, Intel Xeon).", "a search for a fragment's poses with the learned potential PET-MAD (148 atoms): 307 s on 16 vCPUs (Intel Xeon).", "a search for a fragment's poses among spectators with the learned potential PET-MAD (208 atoms): 1,055 s on 16 vCPUs (AMD EPYC).", "r²SCAN+rVV10 single point on a slab in our DFT code, with a search for lower electronic states, 2 runs (204 to 208 atoms): 197 to 584 s each on 32 vCPUs (AMD EPYC, Intel Xeon).", "optB88-vdW single point on a slab in our DFT code, with a search for lower electronic states, 2 runs (204 to 208 atoms): 60 to 70 s each on 32 vCPUs (AMD EPYC).", "RPBE single point on a slab in our DFT code, with a search for lower electronic states, 2 runs (204 to 208 atoms): 48 to 59 s each on 32 vCPUs (AMD EPYC).", "rev-vdW-DF2 single point on a slab in our DFT code, with a search for lower electronic states (204 atoms): 80 s on 16 vCPUs (AMD EPYC).", "rev-vdW-DF2 force constants of an adsorbate by finite differences in our DFT code (208 atoms): 1,893 s on 16 vCPUs (Intel Xeon)."]}